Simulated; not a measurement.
{"formula": "Sr2AmSbO6", "space_group": "P2_1/c", "property": "relaxed structure and formation energy", "method": {"name": "r²SCAN", "program": "dft", "known_error": "On compounds of Pa to Cm in our tests, with or without rVV10, it missed over 50 measured formation enthalpies by 0.07 to 0.08 eV per atom and 147 volumes by 2.2% on average."}, "notes": ["DFT took every step of the relaxation. No distortion of lower symmetry was looked for, except any that an order of spins or orbitals brings, so the crystal may be unstable against one.", "The values with spin–orbit coupling rest on a further run, with no atom moved and the spins started along c. All the others leave it out. With Pa to Cm we haven't tested the coupling's effect on the formation energy against measurement, and it can differ much between functionals and between programs.", "The hull is built from a list of measured and predicted phases of these elements, in the same method. Most of those were relaxed by a learned potential and then loosely by DFT, which in a few left the potential's cell as it was.", "In our tests the cohesive energies of Th to Cm missed by up to 1 eV per atom.", "The density takes Am's mass number as 243.", "A label such as O1 counts that element's sites, in the structure's order.", "Nearly all the compounds of Am from which the hull is built are copies of like elements' compounds, so a missing competing phase is likelier than usual.", "A partly filled 5f shell has several states in r²SCAN, and a calculation can end in one that is up to 0.1 eV per atom above the lowest, with another gap and another ranking of the magnetic orders. In our tests against measurement, r²SCAN bound trivalent americium too weakly, by about 0.8 eV for each Am atom, and tetravalent by 0.4. So it can make americium divalent where it really isn't.", "The moments on americium are the spins alone, without the orbital moment. In trivalent americium, the usual kind, the orbital moment cancels the spin, so americium may really have no moment.", "Americium has no stable isotope, so this crystal is radioactive.", "Its two gaps alone don't show whether spin–orbit coupling has inverted the bands.", "With spin–orbit coupling a gap in r²SCAN is usually too narrow, unless the bands are inverted, so it needn't be nearer the real one than the gap without.", "r²SCAN can choose the wrong magnetic order, or give one to a crystal that really has none."], "values": {"formation_energy_eV_per_atom": -2.73, "energy_above_hull_meV_per_atom": 0, "cohesive_energy_eV_per_atom": 5.28, "band_gap_eV": 0.52, "gap_is_direct": false, "least_direct_gap_eV": 0.64, "density_g_per_cm3": 7.19, "volume_Å3_per_atom": 14.68, "magnetic_order": "ferromagnetic", "kind_of_order_is_decided_in_this_method": true, "net_moment_μB_per_formula_unit": 6.0, "formation_energy_with_spin_orbit_eV_per_atom": -2.742, "band_gap_with_spin_orbit_eV": 0.35, "dimensions_of_bonding": 3, "is_polar": false, "nearest_neighbours_Å": {"Sb–O": 2.0, "Am–O": 2.31, "Sr–O": 2.53}, "neighbours": {"Sr": "8 O at 2.53 to 3.00 Å [2 more O at 3.44 to 3.48 Å]", "Am": "6 O (2 at 2.31, 2 at 2.32 and 2 at 2.34 Å) [AmO₆ octahedron, angles 86 to 94°]", "Sb": "6 O (4 at 2.00 and 2 at 2.01 Å) [SbO₆ octahedron]", "O1": "1 Sb at 2.00 Å, 1 Am at 2.32 Å and 2 Sr at 2.53 and 2.62 Å", "O2": "1 Sb at 2.00 Å, 1 Am at 2.31 Å and 3 Sr (1 at 2.56, 1 at 2.81 and 1 at 2.98 Å)", "O3": "1 Sb at 2.01 Å, 1 Am at 2.34 Å and 3 Sr (1 at 2.53, 1 at 2.78 and 1 at 3.00 Å)"}, "shortest_distances_of_other_pairs_Å": {"Sr–Sb": 3.45, "Sr–Am": 3.45}, "lowest_mixture_of_other_formulas": [{"formula": "Sr6Sb2O11", "space_group": "P1", "share_of_atoms": 0.475, "formation_energy_eV_per_atom": -2.655, "structure_is_by_analogy": true}, {"formula": "Am9O16", "space_group": "P-1", "share_of_atoms": 0.278, "formation_energy_eV_per_atom": -3.191, "structure_is_by_analogy": true}, {"formula": "Sr2Sb2O5", "space_group": "Pnma", "share_of_atoms": 0.125, "formation_energy_eV_per_atom": -2.311, "structure_is_by_analogy": true}, {"formula": "Sr2Sb2O7", "space_group": "Imma", "share_of_atoms": 0.122, "formation_energy_eV_per_atom": -2.335, "structure_is_from": "the Materials Project"}], "energy_above_that_mixture_meV_per_atom": -8}, "structure": {"cell": {"a": 5.892, "b": 5.974, "c": 10.173, "beta": 124.91}, "sites": [["Sr", "4e", 0.2608, 0.0401, 0.7501], ["Am", "2a", 0, 0, 0], ["Sb", "2d", 0.5, 0, 0.5], ["O", "4e", 0.1806, 0.0339, 0.2701], ["O", "4e", 0.2728, 0.6937, 0.0427], ["O", "4e", 0.3658, 0.2292, 0.0534]], "relaxed_in": "r²SCAN", "before_relaxation": {"source": "a guess, made by putting other elements into another crystal's structure, with its cell estimated from like compounds, by learned potentials and a fit to DFT's volumes", "space_group": "P2_1/c", "cell": {"a": 5.855, "b": 5.969, "c": 10.172, "beta": 124.85}, "sites": [["Sr", "4e", 0.2614, 0.0426, 0.7505], ["Am", "2a", 0, 0, 0], ["Sb", "2d", 0.5, 0, 0.5], ["O", "4e", 0.1797, 0.0288, 0.268], ["O", "4e", 0.2704, 0.6925, 0.0452], ["O", "4e", 0.3612, 0.2242, 0.0488]]}}, "notes_on_the_results": {"notes": ["Through its 8 O, Sr shares faces with 1 Am and 1 Sb, edges with 4 Sr, 2 Am and 2 Sb, and corners with 6 Sr, 1 Am and 1 Sb. Through its 6 O, Am shares faces with 2 Sr, edges with 4 Sr, and corners with 2 Sr and 6 Sb. Through its 6 O, Sb shares faces with 2 Sr, edges with 4 Sr, and corners with 2 Sr and 6 Am.", "The formation energy is relative to fcc Sr (ferromagnetic in r²SCAN, unlike the real metal; the moments lower that metal by about 8 meV per Sr atom), distorted double hcp Am (antiferromagnetic in r²SCAN, unlike the real metal), rhombohedral Sb and O₂ molecules.", "Another structure of this formula, one built by analogy with a form of Sr₂SmSbO₆, in space group Pn-3, lies 31 meV per atom above the crystal.", "The relaxed crystal is itself among the listed phases, one built by analogy with a form of Sr₂SmSbO₆.", "The band gap is indirect, from the zone-boundary point k = (0.5, 0, 0) to a point near k = (0.5, 0.38, −0.01). Both edges of the gap belong to the majority spin. The least direct gap within one spin lies at the zone-boundary point k = (0.5, 0, 0). r²SCAN puts the filled 5f levels of americium too high and the empty ones too low, so the real gap may be much wider than r²SCAN's, as it was by 1.5 to 2 eV in our tests of three dioxides. Here k is in the reciprocal axes of the conventional cell."]}, "run_times": {"relaxation_and_ground_state": ["r²SCAN single point, 2 runs (20 atoms, 36 k-points, spin-polarised): 92 s and 1.9 min (light settings) on 4 vCPUs (Intel Xeon).", "r²SCAN single point, 15 runs (spin-polarised): from 20 s (20 atoms, 36 k-points, light settings) to 3.9 min (40 atoms, 80 k-points) on 16 vCPUs, summing to 17 min.", "r²SCAN relaxation (20 atoms, 72 k-points, spin-polarised, 7 steps): 5.0 min on 16 vCPUs (Intel Xeon).", "r²SCAN single point with band energies, 4 runs (20 atoms, spin-polarised): from 16 s (36 k-points, bands at 20 k-points) to 2.2 min (160 k-points, bands at 25 k-points) on 16 vCPUs, summing to 4.0 min.", "r²SCAN+SOC single point with band energies, 2 runs (20 atoms, 36 k-points): 3.2 min (bands at 20 k-points) and 11 min (with a search for the band edges over many further k-points) on 16 vCPUs.", "Together these used 11 vCPU-hours."]}}